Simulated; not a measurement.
{"formula": "C12H30N2O7", "space_group": "R3", "property": "spin–orbit splittings at the band edges", "method": {"name": "r²SCAN with spin–orbit coupling", "program": "dft", "known_error": "In our tests on 11 semiconductors with no atom heavier than tellurium, r²SCAN's split-off energies were typically 5% under the measured ones (in Carrier and Wei, arXiv:cond-mat/0403409), while its gaps are usually too narrow, and its spin splittings have had only one test against measurement (Sakano et al., arXiv:1205.3005)."}, "notes": ["The bands, and so the gap, were made self-consistent with spin–orbit coupling, with no atom moved.", "Coordinates of k are in the reciprocal axes of the conventional cell.", "The remaining notes are on the crystal's structure and ground state.", "In a crystal of molecules, the gap in r²SCAN+rVV10 was typically 35 to 45% narrower than by G₀W₀ in our tests."], "values": {"r²SCAN_gap_without_the_coupling_eV": 5.54, "r²SCAN_gap_with_the_coupling_eV": 5.54, "valence_top_at": "zone-boundary point k = (0, 1, 0.5)", "conduction_bottom_at": "near k = (0.04, 0, 0.29)", "valence_spin_splitting_meV": 0, "valence_spin_splitting_coefficient_α_eV_Å": "under 0.05", "conduction_spin_splitting_meV": 0}, "structure": {"cell": {"a": 11.722, "c": 9.448}, "sites": [["C", "9b", 0.0027, 0.1207, 0], ["C", "9b", 0.0532, 0.9136, 0.5681], ["C", "9b", 0.1365, 0.7024, 0.2133], ["C", "9b", 0.1752, 0.4318, 0.7634], ["H", "9b", 0.0237, 0.4776, 0.951], ["H", "9b", 0.0289, 0.7247, 0.5471], ["H", "9b", 0.052, 0.1978, 0.512], ["H", "9b", 0.074, 0.9347, 0.6805], ["H", "9b", 0.1046, 0.2017, 1.0009], ["H", "9b", 0.0854, 0.347, 0.7231], ["H", "9b", 0.1469, 0.0342, 0.8907], ["H", "9b", 0.1326, 0.0242, 0.2773], ["H", "9b", 0.1525, 0.747, 0.765], ["H", "9b", 0.1626, 0.749, 0.1087], ["O", "3a", 0, 0, 0.3682], ["O", "9b", 0.148, 0.4542, 0.904], ["O", "9b", 0.1771, 0.7963, 0.3238], ["N", "3a", 0, 0, 0.0454], ["N", "3a", 0, 0, 0.5156]], "relaxed_in": "r²SCAN+rVV10", "starting_structure": "a measured one from the Crystallography Open Database"}, "ground_state": {"method": "r²SCAN+rVV10", "program": "dft", "energy_above_hull_meV_per_atom": 198, "magnetic_order": "none"}, "notes_on_the_results": {"notes": ["Without the coupling, neither edge is a threefold level that lies clear of the other bands, so no split-off energy is given.", "Spins at the valence edge: the band's two branches lie within 1 meV of each other. Near the zone-boundary point k = (0, 1, 0.5) they have no splitting that is linear in k, or one with a coefficient under 0.05 eV Å.", "Spins at the conduction edge: the band's two branches lie within 1 meV of each other. The edge lies 0.196 Å⁻¹ from Γ, where time reversal makes them meet, and 16 meV lower than the band there. That is more than the splitting, so the edge has been moved by something else, and no linear coefficient describes it.", "The remaining notes are on the crystal's structure and ground state.", "Its volume ends 7% smaller than in the measured structure from which it began. The calculation leaves out thermal and zero-point expansion."]}, "run_times": {"this_property": ["r²SCAN single point (51 atoms, 3×3×3 k-mesh): 8 s on 4 vCPUs (AMD EPYC).", "r²SCAN single point (51 atoms, 100 k-points): 11 s on 16 vCPUs (Intel Xeon).", "r²SCAN single point with band energies, 2 runs (51 atoms, 3×3×3 k-mesh): 7 s (bands at 33 k-points) and 10 s (bands at 25 k-points) on 16 vCPUs.", "r²SCAN+SOC single point with band energies (51 atoms, 3×3×3 k-mesh, with a search for the band edges over many further k-points): 51 s on 16 vCPUs (AMD EPYC).", "Together these used 22 vCPU-minutes."]}}